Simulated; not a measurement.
{"formula": "MnNi12Zn3", "space_group": "P4/mmm", "property": "magnetic moments under pressure", "method": {"name": "r²SCAN, from cells of slightly less and more volume with the shape and atoms relaxed, at 0 K", "program": "dft", "known_error": "In our tests of r²SCAN on three strongly magnetic metals, the net moment's fall with pressure was within 12% of the measured one in two of them, but three times too small in YFe₂, and in 29 crystals whose d ln m/d ln V was 1 or more, another meta-GGA found no magnetic order in half, and typically differed by a factor of two in the rest."}, "notes": ["The remaining notes are on the crystal's structure and ground state.", "r²SCAN can give a metal moments that are too large, or that the real one lacks, and can choose the wrong order."], "values": {"log_moment_slope_with_log_volume": 1.1, "hydrostatic_bulk_modulus_GPa": 188}, "structure": {"cell": {"a": 3.542, "c": 14.077}, "sites": [["Mn", "1a", 0, 0, 0], ["Ni", "1c", 0.5, 0.5, 0], ["Ni", "1d", 0.5, 0.5, 0.5], ["Ni", "2h", 0.5, 0.5, 0.25], ["Ni", "4i", 0, 0.5, 0.1256], ["Ni", "4i", 0, 0.5, 0.3753], ["Zn", "1b", 0, 0, 0.5], ["Zn", "2g", 0, 0, 0.2511]], "relaxed_in": "r²SCAN", "starting_structure": "a calculated one from the Alexandria database"}, "ground_state": {"method": "r²SCAN", "program": "dft", "energy_above_hull_meV_per_atom": 19, "magnetic_order": "ferromagnetic"}, "notes_on_the_results": {"notes": ["With 2% less and more volume (steps of 0.02 in ln V), and the shape and atoms relaxed, in the same magnetic order, the pressure changes by +3.97 and −3.57 GPa, which is a bulk modulus of 188 GPa. Each 1% of volume changes a by 0.32% and c by 0.35%.", "The integral of the spin density's size, which is 0.71 μB per atom, changes by −2.04% when squeezed and by +2.36% when stretched, so d ln m/d ln V is 1.10. The net moment changes by −0.178 and +0.221 μB per formula unit."]}, "run_times": {"this_property": ["r²SCAN relaxation in a fixed cell, 7 runs (16 atoms, 484 k-points, spin-polarised): from 26 s (2 steps) to 2.3 min (3 steps) on 16 vCPUs (Intel Xeon), summing to 6.9 min."]}}